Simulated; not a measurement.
{"formula": "BiCoTeO6", "space_group": "P-31c", "property": "lattice thermal conductivity", "of": {"temperature_K": 600}, "method": {"name": "the phonons' Boltzmann equation with three-phonon, four-phonon and isotope scattering, and wave-like tunnelling between branches, on forces from r²SCAN+U", "program": "The DFT code, phono3py 4.13 and FourPhonon 1.3, with our own scripts for the force constants", "known_error": "In our test of r²SCAN near 300 K on 44 crystals that are bonded in three dimensions, it lay typically 13% above single crystals' measured values and 50% above polycrystals', and one in ten was off by a factor of 2."}, "notes": ["The crystal is taken as perfectly ordered, and any mixing of its elements on one kind of site, as in a solid solution, would usually lower the conductivity, and greatly if their masses differ widely.", "The conductivity is a mean over directions, for the perfect lattice as it is at 0 K, whether or not that survives to this temperature.", "The force constants were fitted to the forces in 78 randomly displaced supercells, with Born charges found by perturbation theory with r²SCAN+U.", "The strongest bonds set the cubic forces' share, which says little of a loosely held atom.", "The carriers' medians are weighted by the heat that each mode carries, and that of the free path needn't be the product of the other two. These medians follow whichever modes still carry the heat, so more scattering can raise them.", "Branches are counted from the lowest at each wavevector.", "The phonons' mesh has 405 wavevectors, and a listed mode's share of the heat is that of all its equivalent wavevectors together. The modes nearest Γ also stand for the longer waves that the mesh misses, so their shares, and those of the lowest frequencies, depend on the mesh.", "Tunnelling between branches is in the conductivity, and is left out of the shares of the heat and of the medians.", "Wavevectors q are in the reciprocal axes of the conventional cell.", "The vibrations are calculated without spin–orbit coupling, which can shift them with such heavy atoms.", "The remaining notes are on the crystal's structure and ground state.", "In a compound of low-spin Fe, Co or Ni without moments, the gap in r²SCAN+U can be too wide as well as too narrow.", "With spin–orbit coupling a gap in r²SCAN+U is usually too narrow, so it needn't be nearer the real one than the gap without."], "values": {"conductivity_W_per_m_K": 4.1, "conductivity_by_axis_W_per_m_K": {"a": 4.6, "b": 4.6, "c": 3.2}, "isotopically_pure_conductivity_W_per_m_K": 4.1, "conductivity_in_100_nm_grains_W_per_m_K": 3.4, "conductivity_by_axis_within_one_100_nm_grain_W_per_m_K": {"a": 3.8, "b": 3.8, "c": 2.6}, "frequency_below_which_heat_is_carried_in_100_nm_grains_cm-1": {"50%": 96, "90%": 328}, "percent_of_heat_by_the_lowest_three_branches_in_100_nm_grains": 40, "lattice_thermal_diffusivity_mm2_per_s": 1.3, "isochoric_heat_capacity_MJ_per_m3_K": 3.06, "heat_carriers": {"median_free_path_nm": 9.6, "median_speed_km_per_s": 2.4, "median_lifetime_ps": 5.4, "percent_of_heat_capacity_that_carries_half_the_heat": 2.0}, "frequency_below_which_heat_is_carried_cm-1": {"50%": 72, "90%": 316}, "percent_of_heat_by_frequency_cm-1": {"0 to 100": 60, "100 to 200": 19, "200 to 300": 9, "300 to 400": 6, "400 to 500": 0, "500 to 600": 2, "over 600": 4}, "percent_of_heat_by_branch": {"1": 16, "2": 16, "3": 18, "4": 2, "5": 6, "6": 2, "7 to 54": 40}, "modes_that_carry_the_most_heat": [{"branch": 3, "at": "q = (1/9, 0, 0)", "equivalent_wavevectors": 6, "frequency_cm-1": 52, "speed_km_per_s": 5.8, "lifetime_ps": 17, "percent_of_heat": 8.2}, {"branch": 3, "at": "q = (1/9, 0, 1/5)", "equivalent_wavevectors": 12, "frequency_cm-1": 61, "speed_km_per_s": 5.0, "lifetime_ps": 8.7, "percent_of_heat": 5.2}, {"branch": 1, "at": "q = (1/9, 0, 1/5)", "equivalent_wavevectors": 12, "frequency_cm-1": 31, "speed_km_per_s": 2.7, "lifetime_ps": 26, "percent_of_heat": 4.5}, {"branch": 2, "at": "q = (1/9, 0, 1/5)", "equivalent_wavevectors": 12, "frequency_cm-1": 34, "speed_km_per_s": 3.2, "lifetime_ps": 16, "percent_of_heat": 3.8}, {"branch": 2, "at": "q = (1/9, 0, 0)", "equivalent_wavevectors": 6, "frequency_cm-1": 31, "speed_km_per_s": 3.4, "lifetime_ps": 14, "percent_of_heat": 2.4}, {"branch": 3, "at": "q = (0, 0, 1/5)", "equivalent_wavevectors": 2, "frequency_cm-1": 33, "speed_km_per_s": 5.0, "lifetime_ps": 20, "percent_of_heat": 1.9}, {"branch": 1, "at": "q = (1/9, 0, 0)", "equivalent_wavevectors": 6, "frequency_cm-1": 23, "speed_km_per_s": 2.4, "lifetime_ps": 22, "percent_of_heat": 1.8}, {"branch": 1, "at": "q = (1/9, 0, 2/5)", "equivalent_wavevectors": 12, "frequency_cm-1": 42, "speed_km_per_s": 2.4, "lifetime_ps": 17, "percent_of_heat": 1.8}], "heat_capacity_weighted_anharmonic_linewidth_percent_of_frequency": 2.0, "cubic_forces_at_classical_thermal_displacements_percent_of_harmonic": 18, "four_phonon_percent_of_heat_carrying_phonons_scattering": 12, "tunnelling_percent_of_conductivity": 12}, "structure": {"cell": {"a": 5.06, "c": 10.075}, "sites": [["Bi", "2b", 0, 0, 0], ["Co", "2c", "1/3", "2/3", 0.25], ["Te", "2d", "2/3", "1/3", 0.25], ["O", "12i", 0.0029, 0.3726, 0.1442]], "relaxed_in": "r²SCAN+U (U = 2.3 eV on Co)", "starting_structure": "a calculated one from the Alexandria database"}, "ground_state": {"method": "r²SCAN+U", "program": "dft", "energy_above_hull_meV_per_atom": 0, "magnetic_order": "none"}, "notes_on_the_results": {"notes": ["The conductivity would be 13% higher without four-phonon scattering, and unchanged in the relaxation-time approximation.", "Our own correction for the longest sound waves, which phono3py's mesh samples poorly, gives 11% of the conductivity.", "The grains' walls are taken to scatter every phonon. The conductivity in grains includes 0.48 W/(m K) of tunnelling, which was calculated again with the walls' scattering added to the modes' widths. The values by axis within one grain include tunnelling.", "Tunnelling isn't calculated again for the mean values without four-phonon scattering and with one isotope of each element, but is held at 0.48 W/(m K).", "By the fitted force constants, the lowest optical mode at Γ is 78 cm⁻¹, moving the atoms mostly perpendicular to c, with 99% of its kinetic energy on Bi; and the lowest mode of the waves that double the cell, at M, is 48 cm⁻¹, with 62% of its kinetic energy on Bi, 22% on Te and 12% on O. A mode can be low because its atoms are heavy, so these shares needn't show which atom is held most loosely.", "A separate calculation of its harmonic spectrum, by frozen waves, found no imaginary mode at its own wavevectors."]}, "run_times": {"this_property": ["Drawing of randomly displaced supercells: 1 s on 4 vCPUs (AMD EPYC).", "r²SCAN+U single point, 76 runs: from 9 s (54 atoms, 2×2×2 k-mesh) to 26 s (90 atoms, 2×2×2 k-mesh) on 16 vCPUs, summing to 21 min.", "r²SCAN+U single point, 6 runs (54 atoms, 6 k-points): 23 to 27 s each on 4 vCPUs (AMD EPYC), summing to 2.6 min.", "r²SCAN+U DFPT permittivity and Born charges with their ground state (18 atoms, 75 k-points, further k-points of its own for the field's response): 28 s on 16 vCPUs (AMD EPYC).", "phono3py and FourPhonon, phonon Boltzmann transport with three-phonon scattering and randomly sampled four-phonon processes, after a fit of force constants to given forces (18 atoms, 405 three-phonon q-points): 4.7 min on 16 vCPUs (AMD EPYC).", "Together these used 7.2 vCPU-hours."]}}